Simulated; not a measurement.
{"formula": "Zr5Ru4Au", "space_group": "P4/mmm", "property": "optical response and colour of a metal", "method": {"name": "r²SCAN", "program": "dft", "known_error": "In our tests on 21 metals, its reflectance near 633 nm missed the measured one by 4 percentage points in the median, but by 19 to 28 in copper, TiN and AuAl₂, and in an earlier test by 38 in VN."}, "notes": ["The spectrum is that of independent particles, without local fields or spin–orbit coupling. The free electrons' damping isn't calculated, but taken as 0.1 eV. The transitions between bands are smeared by 0.1 eV, and their lifetimes, which would smooth peaks and dips, are left out.", "A reflectance is a flat surface's at normal incidence, and the colour is that of its mirror reflection in daylight. They and ε are means over polarisations. The film is free-standing and has that mean ε, and the sunlight is AM1.5G. The sphere is far smaller than the wavelength, and a value for a range is a mean over photon energy. The dip is the lowest clear local minimum from 390 to 750 nm, and its place is only rough.", "The lowest plasmon is taken as the first energy at which ε₁ rises through zero with an ε₂ under 2, or under 5 if that zero is sharp. The strongest peak of energy loss can lie far higher. Over 8 eV ε₁ often grazes zero, so the plasmon can be many eV wide, and another zero could have counted. Its energy hasn't been tested against measurement."], "structure": {"cell": {"a": 3.243, "c": 16.983}, "sites": [["Zr", "1a", 0, 0, 0], ["Zr", "2g", 0, 0, 0.1933], ["Zr", "2g", 0, 0, 0.3871], ["Ru", "2h", 0.5, 0.5, 0.0962], ["Ru", "2h", 0.5, 0.5, 0.2899], ["Au", "1d", 0.5, 0.5, 0.5]], "relaxed_in": "r²SCAN", "starting_structure": "a calculated one from the Alexandria database"}, "values": {"unscreened_plasma_energy_of_free_electrons_eV": 4.05, "least_unscreened_plasma_energy_over_polarisations_eV": 2.61, "polarisation_of_plasmon_and_onset": "across c", "lowest_plasmon_eV": 12.37, "interband_onset_eV": null, "reflectance_percent": {"450 nm": 46, "550 nm": 50, "633 nm": 53, "650 nm": 53}, "permittivity_at_633_nm": {"ε1": 1.9, "ε2": 20}, "dip_in_reflectance": {"wavelength_nm": 460, "reflectance_percent": 45}, "interband_ε2": {"0.5 eV": 56, "0.75 eV": 52, "1 eV": 37, "1.25 eV": 32, "1.5 eV": 26, "2 eV": 20, "3 eV": 17, "5 eV": 13}, "colour_CIELAB": {"L*": 76, "a*": 1, "b*": 4, "C*": 4}, "sunlight_absorbed_by_an_opaque_piece_percent": 43, "daylight_through_a_10_nm_film_percent": 24, "width_of_hyperbolic_range_eV": 0.0, "absorption_of_a_small_sphere_in_water_um2_per_um3": {"400 to 700 nm": 12, "700 to 1350 nm": 5.0}, "mean_interband_ε2_from_800_to_2500_nm": 40}, "ground_state": {"method": "r²SCAN", "program": "dft", "energy_above_hull_meV_per_atom": 30, "magnetic_order": "none"}, "notes_on_the_results": {"notes": ["The free electrons' plasma energy is 4.05 eV (4.6 across c and 2.6 along c). The plasmon is given for light polarised across c, where the crystal conducts best. That polarisation's ε₁ first rises through zero at 1.28 eV, but with an ε₂ of 25 that is too damped to count as a plasmon. The lowest zero that is sharp, or has little loss, is the plasmon at 12.37 eV.", "Up to 8 eV, the mean ε₂ of the transitions between bands has a local peak of 21 at 3.8 eV. For light polarised across c, the ε₂ of the transitions between bands is already over 1 at 0.3 eV, the lowest energy that is looked at, so no onset is given. A clear window, in which it stays under 1 just above the plasmon, is looked for only where the plasmon lies under 5 eV.", "At 633 nm, by axis, ε is 3.2 + 22i across c and −0.61 + 17i along c.", "The absorption of a small sphere of it in water has no strong, clear peak between 0.5 and 5 eV, but rises to 41 μm² per μm³ by 5 eV. The sphere's plasmon needs ε₁ near −3.5 and a small ε₂.", "From 1.29 eV to 2.00 eV, ε₁ is negative for one polarisation and positive for another, and that is the widest of several such stretches. But to count as hyperbolic it has to be larger in size than ε₂ in both, and no such range is 0.05 eV wide. Within that stretch it comes nearest at 1.60 eV, where ε is 3.7 + 24i across c and −9.3 + 25i along c."]}, "run_times": {"this_property": ["r²SCAN single point with independent-particle optics (10 atoms, 507 k-points, 171 bands, k·p interpolation between the k-points): 2.6 min on 4 vCPUs (AMD EPYC)."]}}